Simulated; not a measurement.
{"formula": "CsHoZnTe3", "space_group": "Cmcm", "property": "the gap in a hybrid that is tuned to an exact condition in this crystal", "method": {"name": "an optimally tuned hybrid, starting from the crystal as relaxed in r²SCAN+rVV10", "program": "Our DFT code; Quantum ESPRESSO 7.5 and the patched development version 8.0dev_s227 for the tuning; Wannier90 4.0.3", "run_in": "an optimally tuned hybrid", "in_general": "It is a PBE-based variant of Wing et al.'s hybrid (arXiv:2012.03278). Exact exchange has a share 1/ε∞ at long range. At short range it is tuned until removing an electron from a valence Wannier function costs its level's depth. Elements beyond Ni bring spin–orbit coupling. On 16 simple solids' measured cells, ours missed measured gaps by 0.13 eV on average, 0.4 at worst, allowing for omitted zero-point motion. Quantum ESPRESSO gives the energies, Wannier90 the function, pydefect the images' term and our DFT code the bands. Our own scripts find the share and the function's level and spread, and take spin–orbit coupling and off-mesh edges from a simpler hybrid.", "caveats": ["With r²SCAN's permittivity in place of a hybrid's, this version's gaps lay 0.1 eV under the published method's on average in 16 solids, and 0.3 eV under at most.", "Our PAW files hold the 4f electrons of Ho in the core, as those of a trivalent ion, so its 4f moments and levels are left out unless a method treats that shell by name."]}, "notes": ["The crystal as relaxed in r²SCAN+rVV10 was calculated, with no atom moved, in a hybrid based on PBE whose share of exact exchange changes smoothly with the distance between electrons, from one value to another, and is half-way at 1.3 Å. That distance, set by a range parameter of 0.2 per bohr, is held fixed. Quantum ESPRESSO and Wannier90 tuned the share, and our DFT code gave the bands.", "The share at short range was tuned on a Wannier function of the topmost isolated valence bands (9 per formula unit), the one whose mean level was highest in a first trial. Its centre is at Te, and its spread is 3.23 Å².", "The 4f electrons of Ho are held in the core, so this is the gap between the other bands, and any 4f level inside it is missed. The hybrid's stated error wasn't measured on such crystals.", "Our DFT code can't include spin–orbit coupling with that core, and with Te present the coupling may narrow the gap, by anything from next to nothing to some tenths of an eV or more."], "values": {"band_gap_by_the_optimally_tuned_hybrid_in_eV": 2.63, "excess_of_the_least_direct_gap_over_the_band_gap_by_the_optimally_tuned_hybrid_in_eV": 0.04, "tuned_share_of_exact_exchange_at_short_range_in_%": 37.9, "spread_of_the_Wannier_function_that_it's_tuned_on_in_Å²": 3.23}, "structure": {"cell": {"a": 4.364, "b": 16.744, "c": 11.568}, "sites": [["Cs", "4c", 0, 0.2554, 0.25], ["Ho", "4a", 0, 0, 0], ["Zn", "4c", 0, 0.5402, 0.25], ["Te", "4c", 0, 0.9419, 0.25], ["Te", "8f", 0, 0.3775, 0.5562]], "relaxed_in": "r²SCAN+rVV10", "starting_structure": "a measured one from the Crystallography Open Database"}, "notes_on_the_results": {"notes": ["At long range the share is 16.4%, the inverse of the electronic permittivity, which by perturbation theory in r²SCAN is 6.11, the mean of the principal values 4.80, 6.76 and 6.78.", "In exact theory, taking an electron out of the highest filled level costs just that level's depth. A solid's bands are too spread out to show whether a hybrid obeys this, so it is asked of the function. In a cell of 36 atoms, with 0.32 eV added for the hole's periodic images, taking the electron out cost 0.14 eV more than the depth at a share of 27%, and 0.03 eV more than the depth at a share of 36%. A straight line through those gives the tuned share, 37.9%. An error of a tenth in the images' term would move that by 2.4 points.", "Band gap in the tuned hybrid, without spin–orbit coupling: 2.63 eV, indirect, from Γ to the zone-boundary point k = (0, 1, 0). The least direct gap is 2.67 eV, at Γ. Here k is in the reciprocal axes of the conventional cell."]}, "run_times": {"this_calculation": ["Our DFT code, r²SCAN DFPT permittivity and Born charges with their ground state (12 atoms, 48 k-points, 768-point k-mesh for the field's response in a reduced basis): 4.5 min on 16 vCPUs (AMD EPYC).", "pydefect, image-charge correction: 2 s on 4 vCPUs (AMD EPYC).", "Our DFT code, PBE-based global hybrid single point with band energies (12 atoms, 24 k-points, bands at 3 k-points): 1.9 min on 16 vCPUs (AMD EPYC).", "Our DFT code, range-separated hybrid single point (12 atoms, 24 k-points): 95 s on 16 vCPUs (AMD EPYC)."]}}